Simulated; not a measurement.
{"formula": "TiSi2", "space_group": "Fddd", "property": "the elastic constants, and the bulk, shear and Young's moduli", "method": {"name": "small strains, starting from the crystal as relaxed in rev-vdW-DF2", "program": "VASP 6.6.1", "run_in": "rev-vdW-DF2", "as_run": ["VASP strained the relaxed crystal, in rev-vdW-DF2."], "in_general": "The cell is strained slightly along each independent direction, its atoms are relaxed, and the elastic constants are read from the stresses, in the ground state's own method and magnetic order. The moduli are Hill's means for a dense polycrystal at 0 K. They say how a perfect crystal gives at first, and nothing of when it yields or breaks. Our DFT code, VASP or ABINIT gives the forces and stresses, and our own scripts fit the constants to them. Outside our DFT code they also relax the atoms, and they correct VASP's stress for its cutoff."}, "notes": ["VASP strained the relaxed crystal, in rev-vdW-DF2."], "values": {"bulk_modulus_in_GPa": 143, "shear_modulus_in_GPa": 113, "Young's_modulus_in_GPa": 268}, "structure": {"origin_choice": 2, "cell": {"a": 4.801, "b": 8.251, "c": 8.545}, "sites": [["Ti", "8a", 0.125, 0.125, 0.125], ["Si", "16f", 0.125, 0.4613, 0.125]], "relaxed_in": "rev-vdW-DF2", "starting_structure": "a measured one from the Crystallography Open Database"}, "notes_on_the_results": {"notes": ["Elastic constants in GPa (atoms relaxed under strains of about 2%, x along a and y in the plane of a and b): C₁₁ = 309, C₁₂ = 28.0, C₁₃ = 84.5, C₂₂ = 312, C₂₃ = 28.2, C₃₃ = 398, C₄₄ = 72.0, C₅₅ = 105, C₆₆ = 115.", "A polycrystal, by Hill's mean: bulk modulus 143 GPa, shear modulus 113 GPa, Young's modulus 268 GPa, Poisson's ratio 0.19."]}, "run_times": {"this_calculation": ["The learned potential PET-OMat, finite-difference Hessian to precondition DFT's relaxation, 6 runs (6 atoms): 8 to 9 s each on 4 vCPUs (Intel Xeon), summing to 50 s.", "VASP, rev-vdW-DF2 relaxation in a fixed cell for the elastic constants, 6 runs (6 atoms, 14×14×14 k-mesh): from 5.5 min to 14 min (both of those: 3 steps) on 16 vCPUs (AMD EPYC), summing to 51 min.", "Together these used 14 vCPU-hours."]}}